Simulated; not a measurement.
{"formula": "TaAgAu2", "space_group": "P4/mmm", "property": "optical response and colour of a metal", "method": {"name": "r²SCAN", "program": "dft", "known_error": "In our tests on 21 metals, its reflectance near 633 nm missed the measured one by 4 percentage points in the median, but by 19 to 28 in copper, TiN and AuAl₂, and in an earlier test by 38 in VN."}, "notes": ["The spectrum is that of independent particles, without local fields or spin–orbit coupling. The free electrons' damping isn't calculated, but taken as 0.1 eV. The transitions between bands are smeared by 0.1 eV, and their lifetimes, which would smooth peaks and dips, are left out.", "A reflectance is a flat surface's at normal incidence, and the colour is that of its mirror reflection in daylight. They and ε are means over polarisations. The film is free-standing and has that mean ε, and the sunlight is AM1.5G. The sphere is far smaller than the wavelength, and a value for a range is a mean over photon energy.", "r²SCAN puts the filled d bands of Ag and Au too high, so any transitions from them begin too low, in a true metal by some tenths of an eV.", "The lowest plasmon is taken as the first energy at which ε₁ rises through zero with an ε₂ under 2, or under 5 if that zero is sharp. The strongest peak of energy loss can lie far higher. Over 8 eV ε₁ often grazes zero, so the plasmon can be many eV wide, and another zero could have counted. Its energy hasn't been tested against measurement."], "values": {"unscreened_plasma_energy_of_free_electrons_eV": 6.56, "least_unscreened_plasma_energy_over_polarisations_eV": 5.46, "polarisation_of_plasmon_and_onset": "across c", "lowest_plasmon_eV": 11.58, "interband_onset_eV": null, "reflectance_percent": {"450 nm": 48, "550 nm": 61, "633 nm": 66, "650 nm": 67}, "permittivity_at_633_nm": {"ε1": -11, "ε2": 15}, "interband_ε2": {"0.5 eV": 69, "0.75 eV": 34, "1 eV": 27, "1.25 eV": 28, "1.5 eV": 20, "2 eV": 14, "3 eV": 8.2, "5 eV": 8.6}, "plasmonic_quality_−ε1/ε2_at_633_nm": 0.69, "colour_CIELAB": {"L*": 82, "a*": 1, "b*": 12, "C*": 12}, "sunlight_absorbed_by_an_opaque_piece_percent": 33, "daylight_through_a_10_nm_film_percent": 33, "width_of_hyperbolic_range_eV": 0.0, "absorption_of_a_small_sphere_in_water_um2_per_um3": {"400 to 700 nm": 23, "700 to 1350 nm": 4.3}, "mean_interband_ε2_from_800_to_2500_nm": 32}, "structure": {"cell": {"a": 2.926, "c": 8.108}, "sites": [["Ta", "1a", 0, 0, 0], ["Ag", "1b", 0, 0, 0.5], ["Au", "2h", 0.5, 0.5, 0.2439]], "relaxed_in": "r²SCAN", "starting_structure": "a calculated one from the Alexandria database"}, "ground_state": {"method": "r²SCAN", "program": "dft", "energy_above_hull_meV_per_atom": 49, "magnetic_order": "none"}, "notes_on_the_results": {"notes": ["The free electrons' plasma energy is 6.56 eV (7.0 across c and 5.5 along c). The plasmon is given for light polarised across c, where the crystal conducts best. That polarisation's ε₁ first rises through zero at 3.18 eV, but with an ε₂ of 9.6 that is too damped to count as a plasmon. The lowest zero that is sharp, or has little loss, is the plasmon at 11.58 eV.", "Up to 8 eV, the mean ε₂ of the transitions between bands has a local peak of 12 at 4.0 eV. For light polarised across c, the ε₂ of the transitions between bands is already over 1 at 0.3 eV, the lowest energy that is looked at, so no onset is given. A clear window, in which it stays under 1 just above the plasmon, is looked for only where the plasmon lies under 5 eV.", "At 633 nm, depending on the polarisation, it reflects 68% across c and 62% along c, a contrast of 5 points by the unrounded values.", "Between 0.5 and 5 eV, a small sphere of it in water absorbs with its most prominent peak at 2.92 eV, where its cross-section for each volume is 34 μm² per μm³ and ε is −0.38 + 5.5i for the polarisation that absorbs most. By 5 eV that cross-section has risen further, to 62. The sphere's plasmon needs ε₁ near −3.5 and a small ε₂.", "From 3.50 eV to 4.24 eV, ε₁ is negative for one polarisation and positive for another, and that is the widest of several such stretches. But to count as hyperbolic it has to be larger in size than ε₂ in both, and no such range is 0.05 eV wide. Within that stretch it comes nearest at 3.68 eV, where ε is −1.4 + 11i across c and 6.7 + 9.4i along c."]}, "run_times": {"this_property": ["r²SCAN single point with independent-particle optics (4 atoms, 864 k-points, 432-point k-mesh for the optics, 64 bands, k·p interpolation between the k-points): 34 s on 4 vCPUs (AMD EPYC)."]}}